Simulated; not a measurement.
{"formula": "CaY3Co", "space_group": "Pm-3m", "property": "optical response and colour of a metal", "method": {"name": "r²SCAN", "program": "dft", "known_error": "In our tests on 21 metals, its reflectance near 633 nm missed the measured one by 4 percentage points in the median, but by 19 to 28 in copper, TiN and AuAl₂, and in an earlier test by 38 in VN."}, "notes": ["The spectrum is that of independent particles, without local fields or spin–orbit coupling. The free electrons' damping isn't calculated, but taken as 0.1 eV. The transitions between bands are smeared by 0.1 eV, and their lifetimes, which would smooth peaks and dips, are left out.", "A reflectance is a flat surface's at normal incidence, and the colour is that of its mirror reflection in daylight. They and ε are means over polarisations. The film is free-standing and has that mean ε, and the sunlight is AM1.5G. The sphere is far smaller than the wavelength, and a value for a range is a mean over photon energy. The dip is the lowest clear local minimum from 390 to 750 nm, and its place is only rough.", "These are the figures of the magnetic order that is given, and can change much with that order. The plasma energy and colour can be far off if the moments are false. Its magnetic order, with its orbitals, has less symmetry than the structure, and so adds to any difference between polarisations. Domains, or warmth, would average that part out.", "The lowest plasmon is taken as the first energy at which ε₁ rises through zero with an ε₂ under 2, or under 5 if that zero is sharp. The strongest peak of energy loss can lie far higher. Over 8 eV ε₁ often grazes zero, so the plasmon can be many eV wide, and another zero could have counted. Its energy hasn't been tested against measurement.", "The remaining notes are on the crystal's structure and ground state.", "r²SCAN puts the magnetic metals Cr, Fe and Co too low in energy beside many of their compounds, so one that has been made can seem unstable, most of all where that element is among its competing phases.", "r²SCAN can give a metal moments that are too large, or that the real one lacks, and can choose the wrong order."], "values": {"unscreened_plasma_energy_of_free_electrons_eV": 2.38, "lowest_plasmon_eV": 10.83, "interband_onset_eV": null, "reflectance_percent": {"450 nm": 54, "550 nm": 51, "633 nm": 56, "650 nm": 56}, "permittivity_at_633_nm": {"ε1": -4.0, "ε2": 17}, "dip_in_reflectance": {"wavelength_nm": 530, "reflectance_percent": 50}, "interband_ε2": {"0.5 eV": 49, "0.75 eV": 30, "1 eV": 24, "1.25 eV": 21, "1.5 eV": 22, "2 eV": 16, "3 eV": 11, "5 eV": 3.1}, "plasmonic_quality_−ε1/ε2_at_633_nm": 0.23, "colour_CIELAB": {"L*": 77, "a*": 6, "b*": -2, "C*": 6}, "sunlight_absorbed_by_an_opaque_piece_percent": 44, "daylight_through_a_10_nm_film_percent": 30, "width_of_hyperbolic_range_eV": null, "absorption_of_a_small_sphere_in_water_um2_per_um3": {"400 to 700 nm": 19, "700 to 1350 nm": 6.4}, "mean_interband_ε2_from_800_to_2500_nm": 27}, "structure": {"cell": {"a": 5.358}, "sites": [["Ca", "1a", 0, 0, 0], ["Y", "3c", 0, 0.5, 0.5], ["Co", "1b", 0.5, 0.5, 0.5]], "relaxed_in": "r²SCAN", "starting_structure": "a calculated one from the Alexandria database"}, "ground_state": {"method": "r²SCAN", "program": "dft", "energy_above_hull_meV_per_atom": 77, "magnetic_order": "antiferromagnetic"}, "notes_on_the_results": {"notes": ["The mean ε₁ first rises through zero at 1.14 eV, but with an ε₂ of 21 that is too damped to count as a plasmon. The lowest zero that is sharp, or has little loss, is the plasmon at 10.83 eV.", "Up to 8 eV, the mean ε₂ of the transitions between bands has a local peak of 3.6 at 6.5 eV. It is already over 1 at 0.3 eV, the lowest energy that is looked at, so no onset is given. A clear window, in which it stays under 1 just above the plasmon, is looked for only where the plasmon lies under 5 eV.", "At 633 nm, depending on the polarisation, the reflectance runs from 54 to 57%, a contrast of 4 points by the unrounded values.", "Between 0.5 and 5 eV, a small sphere of it in water absorbs with its most prominent peak at 4.15 eV, where its cross-section for each volume is 131 μm² per μm³ and ε is −2.5 + 3.0i. The sphere's plasmon needs ε₁ near −3.5 and a small ε₂.", "From 1.39 eV to 1.51 eV, ε₁ is negative for one polarisation and positive for another, and that is the widest of several such stretches. But to count as hyperbolic it has to be larger in size than ε₂ in both, and no such range is 0.05 eV wide. Within that stretch it comes nearest at 1.45 eV, where ε is −0.98 + 22i along c and 1.1 + 23i along a.", "The order of its spins splits polarisations that the structure makes alike, so its contrast between polarisations and any hyperbolic range may owe something to that order, and aren't given as values."]}, "run_times": {"this_property": ["r²SCAN single point with independent-particle optics (10 atoms, 432 k-points, 194 bands, k·p interpolation between the k-points, spin-polarised): 3.4 min on 16 vCPUs (Intel Xeon)."]}}